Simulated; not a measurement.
{"formula": "Sr2Rh4GaGe3", "space_group": "P-4m2", "property": "optical response and colour of a metal", "method": {"name": "r²SCAN", "program": "dft", "known_error": "In our tests on 21 metals, its reflectance near 633 nm missed the measured one by 4 percentage points in the median, but by 19 to 28 in copper, TiN and AuAl₂, and in an earlier test by 38 in VN."}, "notes": ["The spectrum is that of independent particles, without local fields or spin–orbit coupling. The free electrons' damping isn't calculated, but taken as 0.1 eV. The transitions between bands are smeared by 0.1 eV, and their lifetimes, which would smooth peaks and dips, are left out.", "A reflectance is a flat surface's at normal incidence, and the colour is that of its mirror reflection in daylight. They and ε are means over polarisations. The film is free-standing and has that mean ε, and the sunlight is AM1.5G. The sphere is far smaller than the wavelength, and a value for a range is a mean over photon energy.", "The lowest plasmon is taken as the first energy at which ε₁ rises through zero with an ε₂ under 2, or under 5 if that zero is sharp. The strongest peak of energy loss can lie far higher. Over 8 eV ε₁ often grazes zero, so the plasmon can be many eV wide, and another zero could have counted. Its energy hasn't been tested against measurement."], "values": {"unscreened_plasma_energy_of_free_electrons_eV": 4.06, "least_unscreened_plasma_energy_over_polarisations_eV": 3.03, "polarisation_of_plasmon_and_onset": "across c", "lowest_plasmon_eV": 13.63, "interband_onset_eV": null, "reflectance_percent": {"450 nm": 52, "550 nm": 52, "633 nm": 59, "650 nm": 61}, "permittivity_at_633_nm": {"ε1": -5.6, "ε2": 13}, "interband_ε2": {"0.5 eV": 80, "0.75 eV": 56, "1 eV": 37, "1.25 eV": 27, "1.5 eV": 23, "2 eV": 13, "3 eV": 8.0, "5 eV": 4.7}, "plasmonic_quality_−ε1/ε2_at_633_nm": 0.42, "colour_CIELAB": {"L*": 78, "a*": 3, "b*": 1, "C*": 3}, "sunlight_absorbed_by_an_opaque_piece_percent": 38, "daylight_through_a_10_nm_film_percent": 32, "width_of_hyperbolic_range_eV": 0.0, "absorption_of_a_small_sphere_in_water_um2_per_um3": {"400 to 700 nm": 24, "700 to 1350 nm": 5.3}, "mean_interband_ε2_from_800_to_2500_nm": 42}, "structure": {"cell": {"a": 4.267, "c": 10.274}, "sites": [["Sr", "2g", 0, 0.5, 0.2501], ["Rh", "1a", 0, 0, 0], ["Rh", "1b", 0.5, 0.5, 0], ["Rh", "2g", 0, 0.5, 0.6286], ["Ga", "1c", 0.5, 0.5, 0.5], ["Ge", "1d", 0, 0, 0.5], ["Ge", "2g", 0, 0.5, 0.8764]], "relaxed_in": "r²SCAN", "starting_structure": "a calculated one from the Alexandria database"}, "ground_state": {"method": "r²SCAN", "program": "dft", "energy_above_hull_meV_per_atom": 55, "magnetic_order": "none"}, "notes_on_the_results": {"notes": ["The free electrons' plasma energy is 4.06 eV (4.5 across c and 3.0 along c). The plasmon is given for light polarised across c, where the crystal conducts best. That polarisation's ε₁ first rises through zero at 4.41 eV, but with an ε₂ of 4.7 that is too damped to count as a plasmon. With such a loss a zero counts only if its width is under a fifth of its energy, and this one's width is 3.68 eV. The lowest zero that is sharp, or has little loss, is the plasmon at 13.63 eV.", "Up to 8 eV, the mean ε₂ of the transitions between bands has a local peak of 80 at 0.5 eV. For light polarised across c, the ε₂ of the transitions between bands is already over 1 at 0.3 eV, the lowest energy that is looked at, so no onset is given. A clear window, in which it stays under 1 just above the plasmon, is looked for only where the plasmon lies under 5 eV.", "At 633 nm, depending on the polarisation, it reflects 56% across c and 65% along c, a contrast of 10 points by the unrounded values.", "The absorption of a small sphere of it in water has no strong, clear peak between 0.5 and 5 eV, but rises to 62 μm² per μm³ by 5 eV. The sphere's plasmon needs ε₁ near −3.5 and a small ε₂.", "From 3.78 eV to 4.41 eV, ε₁ is negative for one polarisation and positive for another, and that is the widest of several such stretches. But to count as hyperbolic it has to be larger in size than ε₂ in both, and no such range is 0.05 eV wide. Within that stretch it comes nearest at 4.04 eV, where ε is −0.94 + 5.0i across c and 0.82 + 4.4i along c."]}, "run_times": {"this_property": ["r²SCAN single point with independent-particle optics (10 atoms, 294 k-points, 147-point k-mesh for the optics, 161 bands, k·p interpolation between the k-points): 1.9 min on 4 vCPUs (AMD EPYC)."]}}